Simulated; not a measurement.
{"material": "amorphous Ta₇₁Al₁₈Ba₁₁ oxide", "family": "optical oxide films and glasses", "design": {"base": "Ta", "second": "Al", "second_percent": 18, "third": "Ba", "third_percent": 11, "fourth": null, "fourth_percent": 0}, "nominal_atomic_percent": {"Al": 5.71, "Ba": 3.49, "O": 68.3, "Ta": 22.5}, "method": "One cell of this glass, which learned potentials quenched from the melt and DFT then relaxed. One cell's values scatter about the glass's. Springs kept the hot anions from pairing. So fast a quench leaves more disorder than a real glass has, and the composition may really crystallise or unmix. VASP then calculated the cells in r²SCAN+rVV10 at one k-point, without spin. A cell counts as relaxed if no force is over 0.15 eV/Å. A learned potential proposes how the ions follow a strain or a field, and directions in which it slides are pinned. That can leave one cell's modulus a fifth too high. The moduli are Voigt's averages, an upper bound. Neighbours are counted within 1.32 times the cation's usual distance to its three nearest anions, and their means are over the cations. The mean bond length averages each kind of bond's median. The formation energy is from the elements' crystals and molecules, whose runs had their own cutoff and k-meshes, with no correction. The electrons' responses are plain r²SCAN's. The spectrum is of independent electrons on a finer mesh, with the empty bands raised by HSE06's shift. Tauc's line is fitted where α is 30,000 to 200,000 per cm, and no gap is given where it ends well below the cells' lowest transitions. The index is at 633 nm, from ε∞ in a finite field, with that spectrum's dispersion.", "check_against_measurements": {"summary": "Against measurements on dense films and bulk glasses of oxides and oxynitrides, this method's mean error, and its root-mean-square error in a change, were: density 1% low and 5% (45 cases); Young's modulus 18% low and 21% (29 cases); index 1% high and 3% (34 cases); dielectric constant κ 3% low and 37% (76 cases); Tauc gap 13% low and 23% (31 cases, and 1 with no value). Over amorphous materials of all sorts, they were 1% high and 2% for 50 bond lengths, and 1% high and 13% for 53 coordination numbers. No formation energy or thermal conductivity was compared.", "properties": {"density": {"bar": "met", "least_change_taken_as_resolved": "12%"}, "Young's modulus": {"bar": "missed, with an error in a change of 21% (23% among films), against a bar of 11% and 64% for predicting no change", "least_change_taken_as_resolved": "26%"}, "refractive index": {"bar": "missed, with an error in a change of 4.1% among films, against a bar of 3.5% and 19% for predicting no change", "least_change_taken_as_resolved": "7%"}, "dielectric constant κ": {"bar": "missed, with an error in a change of 37% (45% among films), against a bar of 15% and 90% for predicting no change", "least_change_taken_as_resolved": "57%"}, "Tauc gap": {"bar": "missed, with an error in a change of 23%, against a bar of 9% and 39% for predicting no change", "least_change_taken_as_resolved": "26%"}, "mean bond length": {"bar": "missed, with an error in a change of 2.7% among films, against a bar of 2% and 22% for predicting no change", "least_change_taken_as_resolved": "4%"}, "mean coordination number": {"bar": "missed, with an error in a change of 13% (15% among films), against a bar of 10% and 69% for predicting no change", "least_change_taken_as_resolved": "17%"}}}, "atoms_in_the_cell": {"Al": 6, "Ba": 4, "O": 68, "Ta": 22}, "density_g_per_cm3": 6.786, "youngs_modulus_gpa": 74.876, "mean_coordination": 5.719, "mean_bond_length_angstrom": 2.113, "formation_energy_ev_per_atom": -3.127, "bulk_modulus_gpa": 56.425, "shear_modulus_gpa": 29.275, "failures": [], "structure_from_the_learned_potential": {"cubic_cell_side_angstrom": 11.342, "positions_angstrom": {"Al": [[10.909, 6.332, 4.193], [11.007, 3.54, 5.179], [6.506, 7.019, 9.058], [3.189, 8.795, 7.458], [4.665, 10.083, 1.2], [4.822, 1.572, 1.702]], "Ba": [[8.215, 7.076, 2.103], [2.705, 7.389, 2.871], [1.558, 5.716, 7.162], [1.326, 1.675, 10.368]], "O": [[7.92, 0.433, 0.129], [4.677, 2.661, 3.187], [9.887, 2.08, 9.988], [0.709, 0.266, 2.179], [1.677, 9.518, 6.847], [7.425, 9.477, 3.359], [8.097, 7.525, 9.603], [3.273, 2.405, 0.981], [0.823, 2.849, 6.335], [3.508, 0.14, 2.123], [7.264, 3.073, 3.689], [10.515, 11.339, 11.287], [2.787, 7.958, 8.984], [0.492, 4.998, 4.774], [3.939, 5.05, 2.995], [7.366, 4.035, 7.354], [4.294, 10.163, 7.673], [5.534, 10.889, 5.382], [4.316, 4.718, 0.12], [2.287, 4.232, 9.324], [7.372, 10.447, 9.446], [3.592, 7.51, 6.3], [10.908, 6.449, 2.41], [10.652, 9.649, 3.388], [9.108, 9.44, 1.217], [10.308, 2.599, 3.888], [6.288, 5.111, 2.137], [9.206, 6.274, 4.621], [5.884, 0.165, 2.017], [4.44, 4.82, 5.344], [0.423, 0.439, 7.892], [6.34, 9.282, 0.837], [11.309, 7.892, 8.746], [1.366, 10.073, 9.71], [1.597, 4.8, 1.825], [7.395, 3.281, 10.073], [8.115, 5.083, 0.327], [10.535, 9.604, 6.443], [9.582, 4.025, 6.078], [4.264, 5.663, 7.913], [6.744, 5.395, 5.008], [4.606, 9.176, 2.847], [1.97, 2.351, 3.496], [5.627, 2.205, 6.497], [9.092, 2.871, 1.237], [9.715, 4.935, 9.334], [5.49, 8.418, 9.203], [9.873, 10.264, 9.034], [3.399, 8.924, 0.484], [5.973, 5.637, 9.988], [4.703, 10.925, 10.889], [9.437, 6.529, 7.325], [1.7, 6.714, 11.268], [8.124, 1.362, 8.387], [3.104, 0.704, 5.285], [5.615, 0.702, 8.389], [3.004, 1.339, 7.674], [0.606, 7.631, 4.803], [8.668, 0.429, 2.762], [10.331, 6.818, 11.098], [5.966, 2.657, 0.847], [2.056, 9.815, 3.91], [0.634, 0.236, 5.028], [5.76, 7.802, 5.043], [11.074, 4.158, 0.07], [0.678, 8.988, 0.774], [4.985, 3.122, 9.134], [6.728, 6.576, 7.321]], "Ta": [[0.12, 9.782, 8.148], [10.853, 10.25, 1.42], [8.912, 0.323, 9.862], [5.651, 4.281, 3.754], [5.543, 10.296, 9.353], [6.28, 4.378, 0.254], [5.81, 9.433, 4.219], [5.116, 6.3, 6.267], [9.733, 6.83, 9.231], [7.522, 10.551, 1.533], [4.587, 0.67, 6.689], [6.678, 2.566, 8.227], [1.481, 1.146, 6.523], [9.226, 3.696, 10.735], [4.056, 4.651, 9.548], [0.333, 9.516, 4.914], [2.061, 8.525, 10.641], [2.874, 3.567, 2.385], [8.777, 2.257, 2.925], [0.256, 5.802, 0.763], [8.388, 5.413, 6.199], [2.148, 0.344, 3.404]]}}, "structure_relaxed_by_dft": {"cubic_cell_side_angstrom": 11.225, "positions_angstrom": {"Al": [[10.808, 6.327, 4.182], [10.932, 3.555, 5.114], [6.349, 6.983, 9.072], [3.116, 8.744, 7.292], [4.542, 9.846, 1.19], [4.803, 1.375, 1.522]], "Ba": [[8.167, 6.948, 2.044], [2.713, 7.212, 3.17], [1.422, 5.648, 7.203], [1.353, 1.577, 10.254]], "O": [[7.764, 0.448, 0.101], [4.685, 2.561, 3.0], [9.787, 2.085, 9.835], [0.724, 0.268, 2.081], [1.65, 9.597, 6.722], [7.427, 9.315, 3.298], [7.936, 7.459, 9.617], [3.277, 2.199, 0.798], [0.865, 2.878, 6.269], [3.532, 0.024, 2.096], [7.238, 2.851, 3.75], [10.363, 0.035, 11.119], [2.677, 7.904, 8.772], [0.543, 5.0, 4.709], [4.04, 4.976, 3.019], [7.294, 4.02, 7.265], [4.254, 10.065, 7.594], [5.478, 10.79, 5.314], [4.202, 4.547, 0.322], [2.179, 4.125, 9.319], [7.244, 10.328, 9.318], [3.477, 7.412, 6.163], [10.885, 6.462, 2.422], [10.539, 9.459, 3.302], [8.988, 9.259, 1.069], [10.245, 2.62, 3.822], [6.361, 4.845, 2.152], [9.107, 6.24, 4.577], [5.961, 0.155, 2.227], [4.414, 4.648, 5.387], [0.25, 0.509, 7.8], [6.223, 9.161, 0.771], [11.213, 7.879, 8.745], [1.369, 10.074, 9.555], [1.738, 4.873, 1.777], [7.341, 3.267, 9.929], [8.034, 5.059, 0.238], [10.366, 9.571, 6.354], [9.568, 4.059, 6.091], [4.127, 5.62, 7.907], [6.679, 5.345, 4.984], [4.573, 8.971, 2.816], [2.05, 2.394, 3.23], [5.558, 2.206, 6.41], [8.941, 2.876, 1.222], [9.722, 4.936, 9.2], [5.322, 8.367, 9.22], [9.683, 10.076, 8.959], [3.335, 8.786, 0.386], [5.757, 5.641, 10.044], [4.691, 10.97, 10.936], [9.301, 6.607, 7.285], [1.662, 6.582, 10.931], [8.033, 1.342, 8.241], [3.048, 0.778, 5.209], [5.495, 0.754, 8.353], [2.914, 1.281, 7.639], [0.594, 7.587, 4.899], [8.894, 0.299, 2.543], [10.178, 6.752, 11.062], [5.952, 2.491, 0.729], [2.05, 9.75, 3.885], [0.581, 0.32, 4.894], [5.705, 7.745, 5.056], [10.995, 4.102, 0.144], [0.608, 8.906, 0.681], [4.91, 3.153, 9.111], [6.588, 6.508, 7.35]], "Ta": [[0.06, 9.755, 8.041], [10.669, 10.166, 1.39], [8.799, 0.331, 9.75], [5.637, 4.088, 3.8], [5.428, 10.241, 9.336], [6.237, 4.247, 0.268], [5.795, 9.339, 4.156], [5.027, 6.201, 6.24], [9.601, 6.843, 9.205], [7.44, 10.396, 1.497], [4.513, 0.665, 6.606], [6.596, 2.555, 8.155], [1.418, 1.14, 6.46], [9.2, 3.702, 10.604], [3.923, 4.629, 9.558], [0.332, 9.473, 4.842], [1.957, 8.45, 10.447], [3.057, 3.569, 2.089], [8.75, 2.136, 2.876], [0.318, 5.769, 0.771], [8.314, 5.408, 6.18], [2.141, 0.424, 3.317]]}}, "run_times": ["melt and quench on the learned potential PET-MAD-S 1.6 (with VASP's single points, to correct its pressure), 6 runs (98 to 101 atoms): 7,624 to 13,702 s each on 4 vCPUs (AMD EPYC).", "r²SCAN+rVV10 relaxation in VASP, 6 runs (98 to 101 atoms): 936 to 1,885 s each on 16 vCPUs (AMD EPYC).", "r²SCAN response to a field in VASP, 4 runs (98 to 101 atoms): 1,227 to 4,126 s each on 16 vCPUs (AMD EPYC, Intel Xeon).", "r²SCAN response to a field in VASP (again, by damped steps, as the Born charges had missed their sum rule) (98 atoms): 1,628 s on 16 vCPUs (Intel Xeon).", "r²SCAN+rVV10 force constants in VASP, 4 runs (98 to 101 atoms): 769 to 1,509 s each on 16 vCPUs (AMD EPYC).", "r²SCAN+rVV10 elastic constants in VASP, 6 runs (98 to 101 atoms): 694 to 1,418 s each on 16 vCPUs (AMD EPYC, Intel Xeon).", "HSE06 levels in VASP, 4 runs (98 to 101 atoms): 307 to 357 s each on 16 vCPUs (AMD EPYC, Intel Xeon).", "r²SCAN optical spectrum in VASP, 4 runs (98 to 101 atoms): 603 to 957 s each on 16 vCPUs (AMD EPYC, Intel Xeon)."]}